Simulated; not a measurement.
{"formula": "BaCuScS3", "space_group": "Cmcm", "property": "point defect", "of": {"defect": "Sc on Cu's site"}, "method": {"name": "r²SCAN supercell at one k-point, searched from several starting structures in PBEsol, corrected for its size, and set against HSE06's band edges", "program": "VASP 6.6.1, with our DFT code for the band edges and the permittivity, and pydefect 0.10.1 for the correction", "known_error": "This sort of defect wasn't checked systematically, but donors' levels deeper than 0.1 eV were 0.4 eV from measured ones on average, and anion vacancies' 0.6 eV; formation energies were 0.5 eV off for Schottky and Frenkel pairs, nearly all in halides, and a like calculation of neutral oxygen vacancies was 0.8 eV off."}, "notes": ["Charges from +2 to 0 were calculated, in a supercell of 60 atoms whose images lie 9.8 Å apart. There, at one mean-value k-point, away from Γ, VASP relaxed eight defect structures with PBEsol, and then, with r²SCAN, the best at each charge that the defect held. A relaxation stops, often at its first step in the second functional, once it is predicted to gain under 4 meV more in the first or 8 meV in the second, and that gain is counted. One that runs out of steps may have up to 50 meV left. The size correction (after Kumagai and Oba) uses a static permittivity of 13.6 to 19.8 by axis.", "Only the nearest neighbours are listed, so longer bonds may be left out.", "The remaining notes are on the crystal's structure and ground state.", "r²SCAN puts Cu's and Ag's filled d levels too high, so such a compound's gap is typically 0.6 to 1.1 eV too narrow, and can close."], "caution": "Some of these results are doubtful; see the notes after them.", "values": {"host_band_gap_eV": 1.77, "stable_charges": [2, 1, 0], "further_charges_may_be_stable": true, "transition_levels": [{"charges": "+2/+1", "above_valence_band_eV": 1.64, "below_conduction_band_eV": 0.13, "kind": "shallow donor"}, {"charges": "+1/0", "above_valence_band_eV": 1.74, "below_conduction_band_eV": 0.03, "kind": "shallow donor"}], "formation_energy_with_fermi_level_at_valence_band_top_eV": {"+2": -0.54, "+1": 1.1, "0": 2.84}, "formation_energy_with_fermi_level_in_mid_gap_eV": 1.23, "growth_for_these_energies": {"favours_the_defect": "most", "chemical_potentials_from_elements_at_0_K_eV": {"Sc": -3.33, "Cu": 0.0}, "in_equilibrium_with": ["elemental Cu", "solid Ba₃Sc₂S₆ from our own calculations", "solid BaSc₂S₄ (structure by analogy)"]}, "opposite_growth": {"chemical_potentials_from_elements_at_0_K_eV": {"Sc": -5.69, "Cu": -0.36}, "in_equilibrium_with": ["solid CuS from the Materials Project", "solid BaCuS₂ from the Materials Project"], "adds_to_formation_energy_eV": 2.01}}, "structure": {"cell": {"a": 3.894, "b": 13.446, "c": 9.804}, "sites": [["Ba", "4c", 0, 0.256, 0.25], ["Cu", "4c", 0, 0.5329, 0.25], ["Sc", "4a", 0, 0, 0], ["S", "4c", 0, 0.9375, 0.25], ["S", "8f", 0, 0.3732, 0.5544]], "relaxed_in": "r²SCAN", "starting_structure": "a calculated one from the Materials Project"}, "ground_state": {"method": "r²SCAN", "program": "our DFT code", "energy_above_hull_meV_per_atom": 0, "magnetic_order": "none"}, "notes_on_the_results": {"notes": ["Aligned by the mean electrostatic potential, HSE06's valence-band top lies 0.56 eV below r²SCAN's, and its conduction-band bottom 0.15 eV above r²SCAN's, whose gap is 1.06 eV with the supercell's settings. Unless it is said below, a deep level stays put while those edges move, so its depth changes by that edge's shift.", "The level (+2/+1) is shallow: no deeper state of its electron was found by a search that began in PBEsol, and a hydrogen-like model with a calculated band mass of 0.7 free-electron masses binds it by roughly 0.13 eV. The level (+1/0) is shallow: no deeper state of its electron was found by a search that began in PBEsol, and a hydrogen-like model with a calculated band mass of 0.7 free-electron masses binds it by roughly 0.032 eV.", "At a charge of +2, it has 4 S at 2.39 Å, where Cu had 4 S at 2.30 to 2.33 Å.", "Where Sc has a partly filled d or f shell, its levels are less sure, since r²SCAN misplaces such a shell. No run was made at a negative charge, since the search stops where PBEsol shows no level of the defect's own for more electrons, so such a state isn't ruled out.", "With the Fermi level less than 0.27 eV above the valence-band top its energy is below zero, so it would form until it had pushed the Fermi level back."]}, "run_times": {"this_property": ["Our DFT code, r²SCAN single point (12 atoms, 48 k-points): 8 s on 4 vCPUs (AMD EPYC).", "Our DFT code, HSE06 single point with band energies (12 atoms, 81 k-points, bands at 1 k-point): 2.0 min on 16 vCPUs (AMD EPYC).", "Our DFT code, r²SCAN single point with band energies (12 atoms, 96 k-points, bands at 4 k-points): 14 s on 4 vCPUs (AMD EPYC).", "Our DFT code, r²SCAN DFPT Γ-point phonons, permittivity and Born charges with their ground state (12 atoms, 96 k-points, further k-points of its own for the field's response): 51 s on 16 vCPUs (AMD EPYC).", "pydefect, finite-size charge corrections, 6 runs: 2 to 4 s each on 4 vCPUs, summing to 16 s.", "Its runs, timed or not, include those on the perfect crystal, and any on an element, but not those behind its hull of competing phases."]}}